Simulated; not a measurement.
{"formula": "SrFe3(P2O7)2", "space_group": "P2_1/c", "property": "refractive index and optical absorption", "method": {"name": "r²SCAN+U by independent particles, moved to HSE06's gap, without excitons, local fields, phonons or spin–orbit coupling", "program": "dft", "known_error": "We have no test on magnets, and in our tests on 54 other crystals with direct gaps over 1.2 eV, it missed the refractive index measured below the gap by 3% on average."}, "notes": ["In a magnet one shift for all transitions is crude, and those within an ion's own shell, which colour many such crystals, are missing.", "The onsets share the error of HSE06's gap. In our tests on 44 magnetic insulators of 3d metals, HSE06 missed the measured gap, mostly an edge of absorption, by 0.7 eV on average, and was usually too wide.", "Coordinates of k are in the reciprocal axes of the conventional cell.", "The remaining notes are on the crystal's structure and ground state.", "In our tests on oxides, the gap in r²SCAN with a U missed measured ones by 0.5 eV on average, and was about as often too wide as too narrow.", "r²SCAN+U can choose the wrong magnetic order, or give one to a crystal that really has none."], "caution": "Some of these results are doubtful; see the notes after them.", "structure": {"cell": {"a": 7.569, "b": 7.756, "c": 9.605, "beta": 112.14}, "sites": [["Sr", "2a", 0, 0, 0], ["Fe", "2b", 0.5, 0, 0], ["Fe", "4e", 0.3104, 0.1236, 0.4715], ["P", "4e", 0.1026, 0.0544, 0.7033], ["P", "4e", 0.3875, 0.7048, 0.1932], ["O", "4e", 0.0971, 0.5108, 0.8049], ["O", "4e", 0.1171, 0.1789, 0.5876], ["O", "4e", 0.184, 0.6302, 0.1794], ["O", "4e", 0.2245, 0.1116, 0.865], ["O", "4e", 0.3416, 0.6246, 0.6099], ["O", "4e", 0.4713, 0.578, 0.1141], ["O", "4e", 0.5002, 0.7163, 0.3618]], "relaxed_in": "r²SCAN+U (U = 2.5 eV on Fe)", "starting_structure": "a calculated one from the Materials Project"}, "values": {"refractive_index_at_long_wavelengths": 1.7, "electronic_permittivity": 2.9, "refractive_index_at_589_nm": 1.72, "refractive_index_at_589_nm_by_polarisation": {"along b": 1.71, "nearly perpendicular to the bc plane": 1.72, "at 8° from c": 1.73}, "birefringence_at_long_wavelengths": 0.016, "birefringence_at_589_nm": 0.016, "abbe_number": 59, "onset_of_direct_absorption_at_1_per_μm_eV": 4.57, "onset_above_band_gap_eV": 0.56, "onset_of_direct_absorption_at_10_per_μm_eV": 6.46, "direct_absorption_at_589_nm_per_μm": 0, "efficiency_of_an_ideal_solar_cell_0.5_μm_thick_by_direct_absorption_percent": 0.0}, "ground_state": {"method": "r²SCAN+U", "program": "dft", "energy_above_hull_meV_per_atom": 0, "magnetic_order": "antiferromagnetic"}, "notes_on_the_results": {"notes": ["Every transition is moved up by 0.65 eV, which makes the least direct gap 4.01 eV, as in HSE06. That is also its band gap, to within 0.02 eV.", "The transition across r²SCAN+U's least direct gap, at the zone-boundary point k = (0, 0.5, 0), is forbidden or nearly so: its Kane energy 2|p|²/m is under 0.01 eV. No transition at that point up to 3.0 eV higher has a mean Kane energy of 1 eV.", "Direct absorption that is under 1 per μm, but can still matter in a thick piece, begins at the least direct gap of 4.01 eV.", "Some polarisation reaches 1 per μm at 4.21 eV, but from 5.18 to 5.53 eV none does, and only at 5.64 eV do they all. The first polarisation lies along b and the last nearly perpendicular to the bc plane, 90° apart. In between, the strongest absorption falls back to 0.04 per μm, at 5.26 eV.", "A weaker band lies below the main absorption, and the onset at 1 per μm may be either's."]}, "run_times": {"this_property": ["HSE06 single point with band energies (44 atoms, 12 k-points, bands at 4 k-points, spin-polarised): 2.7 min on 16 vCPUs (AMD EPYC).", "r²SCAN+U single point with independent-particle optics, 2 runs (44 atoms, 80 k-points, spin-polarised): 4.3 min (1 k-point for the optics, 105 empty bands) and 45 min (158 empty bands) on 16 vCPUs (AMD EPYC).", "Together these used 14 vCPU-hours."]}}